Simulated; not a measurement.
{"formula": "PaPuMoO6", "space_group": "P-31c", "property": "orbital make-up of the electronic states", "method": {"name": "r²SCAN+U (U = 1 eV on Pu and 2.7 eV on Mo), with Löwdin's projections of the states", "program": "dft", "known_error": "We haven't tested it with a U on an f shell, and without a U another choice of orbitals often changes a share by 10 to 60% of itself, and typically moves a centre by 0.1 eV, or by 0.3 for an early metal's d and 0.7 for a metal's p."}, "notes": ["The DFT code projects the states on free atoms' orbitals, made orthogonal by Löwdin's method, and our own script averages over energy, so counts and shares are approximate.", "A shell's centre is the mean energy of the middle 80% of its filled states, over all its element's atoms, and its marks are the means around their 10% and 90% points. Its count includes its share of the bonds, so a formally empty shell has one too.", "What a shell has below the lowest energy that is counted, as in the 2s bands of N, O and F, is left out, so its count can be short.", "Energies are from the valence-band top, and states are counted down to −12 eV. A shell may have gaps between its marks, so its centre is a mean and needn't be a level. Weight in a distant band can pull a mark far out, and the centre too.", "The U lowers the filled states of the shell that it acts on and raises the empty ones, so these figures depend on its size.", "In reality the 5f states of Pa and Pu are much changed by spin–orbit coupling and by correlation, which are left out, so their figures are only a rough guide.", "The shares of the highest filled and the lowest empty state are means over any states that are degenerate with them. Those within 0.3 eV can differ, since a flatter band nearby can outweigh that state.", "The rest of the states lies in shells that aren't named, such as most elements' outer s, or in no orbital, as between the atoms. Most metals' empty p shells aren't projected on, so their neighbours' counts and shares take in part of that weight.", "The d shells of Pa and Pu are wide enough to take in part of the neighbours' states, so their weight in the filled states can be too high.", "The remaining notes are on the crystal's structure and ground state.", "Few compounds of Pa have been made, so a missing competing phase is likelier than usual.", "The gap in r²SCAN+U may be too narrow, but a U on Mo or W can also open a gap in a crystal that is really a metal.", "r²SCAN+U can choose the wrong magnetic order, or give one to a crystal that really has none."], "caution": "The crystal's structure or ground state is in some doubt; see the notes after the results.", "structure": {"cell": {"a": 5.537, "c": 9.738}, "sites": [["Pa", "2c", "1/3", "2/3", 0.25], ["Pu", "2b", 0, 0, 0], ["Mo", "2d", "2/3", "1/3", 0.25], ["O", "12i", 0.0091, 0.3419, 0.6343]], "relaxed_in": "r²SCAN+U (U = 1 eV on Pu and 2.7 eV on Mo)", "starting_structure": "a calculated one from the Alexandria database"}, "values": {"filled_shells": {"Pa 6d": {"electrons_per_atom": 1.6, "centre_eV": -4.58, "lower_mark_eV": -5.6, "upper_mark_eV": -2.7}, "Pa 5f": {"electrons_per_atom": 1.5, "centre_eV": -3.0, "lower_mark_eV": -4.6, "upper_mark_eV": -1.0}, "Pu 6d": {"electrons_per_atom": 1.3, "centre_eV": -4.25, "lower_mark_eV": -5.5, "upper_mark_eV": -2.1}, "Pu 5f": {"electrons_per_atom": 4.8, "centre_eV": -2.0, "lower_mark_eV": -3.9, "upper_mark_eV": -0.9}, "Mo 4d": {"electrons_per_atom": 4.0, "centre_eV": -2.87, "lower_mark_eV": -5.5, "upper_mark_eV": -0.2}, "O 2p": {"electrons_per_atom": 4.7, "centre_eV": -3.56, "lower_mark_eV": -5.2, "upper_mark_eV": -1.8}}, "shares_within_0.3_eV_of_the_valence_band_top_percent": {"Mo 4d": 44, "O 2p": 34, "Pu 5f": 13, "Pa 5f": 5, "Pu 6d": 1, "Pa 6d": 1, "the rest": 2}, "shares_within_0.3_eV_of_the_conduction_band_bottom_percent": {"Pu 5f": 83, "O 2p": 8, "Pa 5f": 3, "Mo 4d": 3, "Pa 6d": 1, "the rest": 3}, "shares_of_the_highest_filled_state_percent": {"Mo 4d": 44, "O 2p": 36, "Pu 5f": 10, "Pa 5f": 7, "Pa 6d": 1, "the rest": 3}, "shares_of_the_lowest_empty_state_percent": {"Pu 5f": 88, "O 2p": 5, "Pa 5f": 5, "the rest": 2}, "other_spins_edge_below_the_valence_band_top_eV": 1.46, "other_spins_edge_above_the_conduction_band_bottom_eV": 1.05, "top_and_bottom_have_opposite_spins": false}, "ground_state": {"method": "r²SCAN+U", "program": "dft", "energy_above_hull_meV_per_atom": 144, "magnetic_order": "ferromagnetic"}, "notes_on_the_results": {"notes": ["The remaining notes are on the crystal's structure and ground state.", "The ground state's moments on plutonium are the spins alone, without the orbital moments that spin–orbit coupling brings. The real moments on plutonium, and their order, may be quite different, or they may vanish.", "The electrons with a U may settle in several states, and this is the lowest that a search found in this cell."]}, "run_times": {"this_property": ["r²SCAN+U single point with density of states (18 atoms, 108 k-points, 864-point k-mesh for the density of states, spin-polarised): 32 s on 16 vCPUs (AMD EPYC)."]}}